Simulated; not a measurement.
{"formula": "Sr3Al2Sb4", "space_group": "C2/c", "property": "relaxed structure and formation energy", "method": {"name": "r²SCAN+rVV10", "program": "dft"}, "notes": ["A learned potential took the relaxation's first steps, and DFT finished it. No distortion of lower symmetry was looked for, except any that an order of spins or orbitals brings, so the crystal may be unstable against one.", "The values with spin–orbit coupling rest on a further run, with no atom moved. All the others leave it out.", "The hull is built from a list of measured and predicted phases of these elements, in the same method. Most of those were relaxed by a learned potential and then loosely by DFT, which in a few left the potential's cell as it was.", "A label such as Sr1 counts that element's sites, in the structure's order.", "The formation energy is relative to fcc Sr (ferromagnetic in r²SCAN+rVV10, unlike the real metal; the moments lower that metal by about 8 meV per Sr atom), fcc Al and rhombohedral Sb.", "Our list of phases has no other structure of this formula, so none was compared.", "Without spin–orbit coupling, a narrow gap in r²SCAN+rVV10 of a compound of Sb, Te, Hg or Tl can be too wide as well as too narrow."], "values": {"formation_energy_eV_per_atom": -0.893, "energy_above_hull_meV_per_atom": 0, "cohesive_energy_eV_per_atom": 3.62, "band_gap_eV": 0.9, "gap_is_direct": false, "least_direct_gap_eV": 0.99, "density_g_per_cm3": 4.58, "volume_Å3_per_atom": 32.39, "magnetic_order": "none", "formation_energy_with_spin_orbit_eV_per_atom": -0.893, "band_gap_with_spin_orbit_eV": 0.81, "least_direct_gap_with_spin_orbit_eV": 0.91, "dimensions_of_bonding": 3, "is_polar": false, "nearest_neighbours_Å": {"Al–Sb": 2.66, "Sr–Sb": 3.25}, "neighbours": {"Sr1": "6 Sb (2 at 3.25, 2 at 3.33 and 2 at 3.43 Å) and 2 Al at 3.78 Å", "Sr2": "6 Sb at 3.27 to 3.67 Å and 1 Al at 3.78 Å", "Al": "4 Sb at 2.66 to 2.74 Å, 1 Al at 3.36 Å and 2 Sr at 3.78 Å", "Sb1": "2 Al at 2.72 and 2.74 Å (76° apart) and 5 Sr at 3.37 to 3.67 Å", "Sb2": "2 Al at 2.66 and 2.67 Å (117° apart) and 4 Sr at 3.25 to 3.33 Å"}, "lowest_mixture_of_other_formulas": [{"formula": "Sr3AlSb3", "space_group": "Cmce", "share_of_atoms": 0.778, "formation_energy_eV_per_atom": -1.076, "structure_is_from": "the Materials Project"}, {"formula": "AlSb", "space_group": "F-43m", "share_of_atoms": 0.222, "formation_energy_eV_per_atom": -0.238, "structure_is_from": "the Materials Project"}], "energy_above_that_mixture_meV_per_atom": -3}, "structure": {"cell": {"a": 14.43, "b": 11.218, "c": 7.205, "beta": 91.11}, "sites": [["Sr", "4e", 0, 0.1004, 0.25], ["Sr", "8f", 0.1216, 0.3734, 0.9741], ["Al", "8f", 0.2051, 0.1228, 0.5824], ["Sb", "8f", 0.1138, 0.3267, 0.4781], ["Sb", "8f", 0.1561, 0.0863, 0.9317]], "relaxed_in": "r²SCAN+rVV10", "before_relaxation": {"source": "a guess, made by putting other elements into another crystal's structure, and relaxing or resizing it with learned potentials", "space_group": "C2/c", "cell": {"a": 14.457, "b": 11.237, "c": 7.256, "beta": 90.44}, "sites": [["Sr", "4e", 0, 0.1011, 0.25], ["Sr", "8f", 0.1226, 0.3726, 0.9718], ["Al", "8f", 0.2052, 0.1239, 0.5812], ["Sb", "8f", 0.1129, 0.3268, 0.4763], ["Sb", "8f", 0.1566, 0.0849, 0.9298]]}}, "notes_on_the_results": {"notes": ["The relaxed crystal is itself among the listed phases, one built by analogy with a form of Sr₃Al₂As₄.", "No moments survive from a start with parallel spins.", "The band gap is indirect, from Γ to a point near k = (0.36, 0, −0.02). At their nearest, the two edges' k-points lie 0.16 Å⁻¹ apart. The least direct gap lies at a point near k = (0.21, 0, −0.01). Here k is in the reciprocal axes of the conventional cell."], "on_the_method": {"known_error": "On compounds with a large volume per atom in our tests, it missed measured formation enthalpies by 0.06 eV per atom and volumes by 1.7% on average. Its competing phases and elements may have used any of our builds. Put on one zero, their energies agreed within 0.13 meV per atom in nine of ten, but about one magnetic run in fifty ended in another state."}}, "run_times": {"relaxation_and_ground_state": ["The learned potential PET-MAD, first guess at the structure, which DFT may not use (18 atoms): 12 s on 4 vCPUs (AMD EPYC).", "r²SCAN+rVV10 single point, 2 runs (18 atoms): 9 s (16 k-points, spin-polarised) and 12 s (64 k-points) on 16 vCPUs (AMD EPYC).", "r²SCAN+rVV10 single point (18 atoms, 24 k-points): 17 s on 4 vCPUs (AMD EPYC).", "r²SCAN+rVV10 relaxation (18 atoms, 16 k-points, 5 steps): 9 s on 16 vCPUs (AMD EPYC).", "r²SCAN+rVV10 single point with band energies, 5 runs (18 atoms, 48 k-points): from 12 s (bands at 15 k-points) to 27 s (bands at 76 k-points) on 16 vCPUs (AMD EPYC), summing to 79 s.", "r²SCAN+rVV10+SOC single point with band energies (18 atoms, 24 k-points, bands at 12 k-points): 20 s on 16 vCPUs (AMD EPYC).", "Together these used 36 vCPU-minutes."]}}